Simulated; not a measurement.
{"formula": "SrCaZnAs2", "space_group": "Cmc2_1", "property": "spontaneous polarisation and its reversal", "method": {"name": "r²SCAN+rVV10, by the Berry phase along a path from a relaxed non-polar structure, at 0 K", "program": "The DFT code, with our own scripts for that structure, the path, the branch and the barrier", "known_error": "In our tests on 22 ferroelectric phases, the polarisation at 0 K was typically 28% from the one measured at finite temperature and usually too high, by half or more in all five with barriers under 5 meV per atom. At worst it was 6.6 times the measured one in SrBi₂Ta₂O₉ and 3.5 times in Sn₂P₂S₆, or 1.9 and 2.3 times other published values, which we took up only after seeing those misses. No measurement tests the barrier or the field."}, "notes": ["The polarisation is the change from the reference, a non-polar structure halfway to the reversed crystal, on the one branch that the Berry phase follows over 6 points of a path from there to the crystal, which are interpolated and not relaxed. It is the charge that this route carries, and one that moves other atoms, or turns whole molecules, can give another size or the opposite sign.", "The reference was relaxed with its symmetry held, and is given with its own axes, origin and order of sites.", "The shifts of the crystal's sites run from the reference to the crystal, and are measured from the mean of the As atoms.", "The reference is the top of the path. Another route could be easier.", "The ideal field comes from the path's steepest slope of the energy against the polarisation, with the whole crystal turning over at once. Real crystals switch at far lower fields, by moving the walls between domains, if they don't break down first."], "caution": "Some of these results are doubtful; see the notes after them.", "structure": {"cell": {"a": 4.261, "b": 16.57, "c": 6.993}, "sites": [["Sr", "4a", 0, 0.2024, 0], ["Ca", "4a", 0, 0.025, 0.3083], ["Zn", "4a", 0, 0.408, 0.1511], ["As", "4a", 0, 0.1641, 0.5573], ["As", "4a", 0, 0.44, 0.5195]], "relaxed_in": "r²SCAN+rVV10", "starting_structure": "a guess, made by putting other elements into another crystal's structure, and relaxing or resizing it with learned potentials"}, "values": {"spontaneous_polarisation_μC_per_cm2": 17.7, "switching_barrier_upper_bound_meV_per_atom": 48.0, "polar_well_depth_upper_bound_meV_per_atom": 48.0, "ideal_switching_field_upper_bound_MV_per_cm": 27.3, "its_components_along_the_axes_μC_per_cm2": {"c": 17.7}, "quanta_between_branches_μC_per_cm2": {"c": 45.4}, "shifts_along_the_polarisation_Å": {"Sr": -0.27, "Ca": 0.14, "Zn": 0.79, "As1": 0.13, "As2": -0.13}, "reference_band_gap_eV": 0.45, "reference_energy_above_the_crystal_meV_per_atom": 48.0, "reference_structure": {"space_group": "Cmcm", "cell": {"a": 4.292, "b": 16.531, "c": 7.042}, "sites": [["Sr", "4c", 0, 0.1989, 0.25], ["Ca", "4a", 0, 0, 0], ["Zn", "4c", 0, 0.4091, 0.25], ["As", "4c", 0, 0.5607, 0.25], ["As", "4c", 0, 0.8359, 0.25]]}}, "ground_state": {"method": "r²SCAN+rVV10", "program": "dft", "energy_above_hull_meV_per_atom": 0, "magnetic_order": "none"}, "notes_on_the_results": {"notes": ["The path has a gap at every point that was calculated.", "The search went on to far references, which take a large shear, or a shift of over 1.2 Å for some atom or 0.56 Å as a root mean square. Their paths' values are printed only for comparison, since a real crystal may well not switch by so long a route.", "A far one, in space group C2/c, lies 396 meV per atom above the crystal. Its unrelaxed path's barrier is 396 meV per atom, and it carries 27.7 μC/cm².", "The remaining notes are on the crystal's structure and ground state.", "At its size, the gap in r²SCAN+rVV10 is typically 20 to 40% too narrow, by our tests, and can be under half the real one."]}, "run_times": {"this_property": ["r²SCAN+rVV10 relaxation (10 atoms, 48 k-points, 5 steps): 93 s on 4 vCPUs (AMD EPYC).", "r²SCAN+rVV10 relaxation, 3 runs (10 atoms): from 8 s (80 k-points, 3 steps) to 17 s (48 k-points, 9 steps) on 16 vCPUs (AMD EPYC), summing to 35 s.", "r²SCAN+rVV10 single point (10 atoms, 162 k-points): 19 s on 4 vCPUs (AMD EPYC).", "r²SCAN+rVV10 single point (10 atoms, 135 k-points): 10 s on 16 vCPUs (AMD EPYC).", "r²SCAN+rVV10 single point with band energies, 3 runs (10 atoms): from 13 s (108 k-points, bands at 15 k-points) to 19 s (108 k-points, bands at 124 k-points) on 16 vCPUs (AMD EPYC), summing to 46 s.", "r²SCAN+rVV10 single point with band energies (10 atoms, 120 k-points, bands at 8 k-points): 15 s on 4 vCPUs (AMD EPYC).", "r²SCAN+rVV10 single point with Berry-phase polarisation, 6 runs (10 atoms, 245 k-points): 62 to 99 s each on 4 vCPUs (AMD EPYC), summing to 8.8 min.", "r²SCAN+rVV10 single point with Berry-phase polarisation, 10 runs (10 atoms, 245 k-points): 56 to 76 s each on 16 vCPUs (AMD EPYC), summing to 11 min.", "Together these used 4.1 vCPU-hours."]}}